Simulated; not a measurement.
{"stack_from_the_bottom_up": "Cu(111) | W-terminated W5Si3(110)", "subject": "The electrical resistance and the adhesion of a clean, sharp join of two conductors, as at the floor of a via in a chip's wiring.", "series": ["Sharp joins with Cu(111) (what changes is the other conductor, and with it the match of the lattices)", "Sharp joins with W-terminated W5Si3(110) (what changes is the other conductor, and with it the match of the lattices)"], "method": {"structure": "Plane-wave PAW r²SCAN in our DFT code, at 0 K, with a smooth cutoff centred on 450 eV and no spin–orbit coupling. The slab has 112 atoms and 67 Å², with vacuum beyond it and a dipole correction. Its crystals share one plane lattice, at which each bulk was relaxed along the normal. Each lead's outer planes keep that bulk's spacing, and the upper ones move as one block. The rest was relaxed with 12 k-points in the plane and 0.2 eV of Gaussian smearing, without spin.", "search": "The learned potentials PET-MAD-XS and PET-MAD proposed forms, in 990 relaxations and short anneals. Those varied each crystal's translation and twin, and the number of each lead's atoms at its face (by whole formula units), which come from or go to its bulk. The first, independent searches ended 0.00 and 0.17 J/m² over PET-MAD's lowest, and others went on from their forms, so a lower one may well exist. r²SCAN relaxed 6 forms, and the lowest that kept both leads' crystals whole is given. The faces, their terminations and orientation, and the repeat were chosen, and not searched. The interfaces were kept sharp, so mixing and reaction weren't tried.", "resistance": "Landauer transmission at zero bias between two semi-infinite perfect crystals, from plane-wave PAW DFT in our DFT code, in r²SCAN, PBEsol, LAK (the meta-GGA of Lebeda, Aschebrock and Kümmel) and PBEsol+SOC (with spin–orbit coupling), all on one structure. The junction's potential comes from a slab of 268 atoms, with about 15 Å or more of each crystal, k-points that span 38 Å or more, a Gaussian smearing of 0.1 eV and no search for lower electronic states. Each crystal's potential comes from a bulk run of its own. The plane waves fade out smoothly around 450 eV in r²SCAN, 360 eV in PBEsol, 570 eV in LAK and 360 eV in PBEsol+SOC. The conductance per area, G, is averaged over the electrons' energies at 300 K, with the atoms at rest, and is summed over 82 inequivalent k-points in r²SCAN, on a fixed mesh of 20×8. With G₁ and G₂ the perfect crystals' ballistic conductances, the specific resistance is 1/G − (1/G₁ + 1/G₂)/2, a formula that takes the arriving electrons' directions to be randomised. 1 fΩ m² is 10⁻¹⁵ Ω m².", "adhesion": "The work of adhesion parts two materials. A bare lead is left with a perfect, pure face, for which any atoms come from or go to its bulk. Each half keeps the stack's plane lattice, and was shaken and relaxed by r²SCAN, with no search for reconstructions. The energies are single points with 28 k-points and 0.15 eV of smearing, extrapolated to none, each with a search for lower electronic states, which tries other magnetic orders in r²SCAN only. PBEsol and RPBE use r²SCAN's structures, scaled evenly to their own mean volume of the two leads."}, "checks_and_errors": {"resistance": "This method missed its lab check. On sharp joins of 27 pairs of elemental metals, the main method differed from the resistances measured in cold, mostly sputtered multilayers by a factor of 1.8 on average, with 16 too high, and several off by over threefold. A magnet counted by a quarter of the sum of its two spins' resistances. Without the 4 pairs that mix most in those samples the mean factor was 1.6. Where two pairs' measurements differ by over 75%, it ordered them rightly 83% of the time. Through a layer of h-BN it was many orders of magnitude under the one measurement, whose transferred sheet may not have been in clean contact. We found no usable measurement for a conducting liner, a residue or a compound's join. As a second code, SIESTA with TBtrans repeated 88 of our smaller junctions in PBEsol, on the same structures and by the same formula. Of those, 53 had a liner or residue, and 81 were drawn at random. It gave no result on 2 more. It hadn't finished 2 more. Our DFT code's whole resistance differed from SIESTA's by a median 1.9%, and by at most 17%.", "adhesion": "Works of adhesion missed our lab check, on 12 similar pairs, nearly all with Cu. Clean cells at 0 K differed from the measurements, most of which were made hot, by 99% of their size on average (10 too high).", "our_tests_of_these_stacks": "In 12 stacks, longer leads with refined k-points moved the resistance by under 4%, but by 9% through graphene. In eight, denser k-points moved the work by under 1%. Relaxing 4 Å more of each lead moved the work by up to 3%, and the resistance by up to 4% in six joins and by 5, 9 and 21% through three crystalline films. In 12 joins drawn at random, a search of twice the effort from another seed found a form over 0.01 J/m² lower once, by 0.02 J/m². Another orientation can change both values far more. ", "limits": "A real join is often rough, mixed or contaminated. A small repeat has no widely spaced misfit dislocations, and fixes the crystals' orientation and strain."}, "layers_in_r²SCAN": {"lower Cu": {"crystal": "fcc", "surface_cells": 12, "principal_strains_in_the_plane_percent": [1.8, -1.1], "strain_along_the_normal_percent": -0.2}, "upper W5Si3": {"crystal": "W5Si3 type", "surface_cells": 2, "principal_strains_in_the_plane_percent": [1.2, -1.7], "strain_along_the_normal_percent": 0.3, "least_angle_between_its_closest_rows_and_those_of_the_crystal_below_deg": 0}, "atoms_added_to_the_lower_and_the_upper_lead's_perfect_face": [-4, 0]}, "resistance": {"by_method": {"r²SCAN": {"specific_resistance_fOhm_m2": 2.59, "conductance_per_fOhm_m2": 0.2484, "perfect_crystal's_ballistic_conductance_per_fOhm_m2": {"lower Cu": 1.11, "upper W5Si3": 0.507}, "percent_of_channels_reflected": {"lower Cu": 77.7, "upper W5Si3": 51.0}, "percent_that_must_reflect_for_want_of_a_channel_at_the_same_wavevector_of_this_cell": {"lower Cu": 54.0, "upper W5Si3": 0.0}, "change_in_the_resistance_on_every_other_k_point_percent": 4.8}, "PBEsol": {"specific_resistance_fOhm_m2": 2.56, "conductance_per_fOhm_m2": 0.2515, "perfect_crystal's_ballistic_conductance_per_fOhm_m2": {"lower Cu": 1.11, "upper W5Si3": 0.515}, "percent_of_channels_reflected": {"lower Cu": 77.4, "upper W5Si3": 51.2}, "percent_that_must_reflect_for_want_of_a_channel_at_the_same_wavevector_of_this_cell": {"lower Cu": 54.0, "upper W5Si3": 1.0}, "change_in_the_resistance_on_every_other_k_point_percent": 6.0}, "LAK": {"specific_resistance_fOhm_m2": 2.65, "conductance_per_fOhm_m2": 0.2433, "perfect_crystal's_ballistic_conductance_per_fOhm_m2": {"lower Cu": 1.11, "upper W5Si3": 0.496}, "percent_of_channels_reflected": {"lower Cu": 78.2, "upper W5Si3": 50.9}, "percent_that_must_reflect_for_want_of_a_channel_at_the_same_wavevector_of_this_cell": {"lower Cu": 55.0, "upper W5Si3": 0.0}, "change_in_the_resistance_on_every_other_k_point_percent": 5.1}, "PBEsol+SOC": {"specific_resistance_fOhm_m2": 2.49, "conductance_per_fOhm_m2": 0.2483, "perfect_crystal's_ballistic_conductance_per_fOhm_m2": {"lower Cu": 1.11, "upper W5Si3": 0.458}, "percent_of_channels_reflected": {"lower Cu": 77.7, "upper W5Si3": 45.8}, "percent_that_must_reflect_for_want_of_a_channel_at_the_same_wavevector_of_this_cell": {"lower Cu": 59.0, "upper W5Si3": 0.0}, "change_in_the_resistance_on_every_other_k_point_percent": 4.0}}, "range_across_methods_as_percent_of_their_mean": 6.5, "what_it_adds_to_a_via_of_10_by_10_nm_in_r²SCAN_ohm": 25.9, "specific_resistance_if_the_join_scattered_every_electron_at_random_from_r²SCAN's_leads_fOhm_m2": 1.44}, "adhesion": {"lower Cu | upper W5Si3": {"work_of_adhesion_J_m2": {"r²SCAN": 3.58, "PBEsol": 3.81, "RPBE": 2.86}, "work_functions_of_the_parted_faces_in_r²SCAN_eV": {"lower half": 4.82, "upper half": 4.66}}}, "bonds_and_charges_in_r²SCAN": {"lower Cu | upper W5Si3": {"spacing_of_the_two_first_layers_A": 1.16, "their_ranges_of_heights_A": [0.27, 0.0], "pairs_of_the_two_materials": {"Cu-Si": {"shortest_A": 2.31, "within_2.92_A": {"per_nm2": 6.0, "mean_A": 2.32}}, "Cu-W": {"shortest_A": 2.53, "within_3.32_A": {"per_nm2": 59.9, "mean_A": 2.86}}}, "atoms_at_the_interface": {"lower Cu": {"Cu": {"atoms": 8, "mean_bader_charge_e": -0.23, "mean_hirshfeld_moment_muB": 0.0}}, "upper W5Si3": {"W": {"atoms": 4, "mean_bader_charge_e": 0.45, "mean_hirshfeld_moment_muB": 0.0}}}}, "the leads' deeper relaxed planes": {"lower Cu": {"Cu": {"atoms": 24, "mean_bader_charge_e": 0.0, "mean_hirshfeld_moment_muB": 0.0}}, "upper W5Si3": {"Si": {"atoms": 10, "mean_bader_charge_e": -0.48, "mean_hirshfeld_moment_muB": 0.0}, "W": {"atoms": 12, "mean_bader_charge_e": 0.29, "mean_hirshfeld_moment_muB": 0.0}}}, "net_bader_charge_e_per_nm2": {"lower Cu": -2.8, "upper W5Si3": 2.8}}, "notes": ["In r²SCAN, PBEsol and PBEsol+SOC: a crystal's potential in the slab strays from its bulk's by over 0.15 eV somewhere, so the slab may be too short.", "r²SCAN found moments of up to 0.9 μB in the stack and 0.8 μB in the upper half, counting the slab's far faces.", "RPBE found moments of up to 0.5 μB in the stack and 0.5 μB in the upper half, counting the slab's far faces."], "structure": {"about": "The relaxed slab. Its first 24 atoms and its next 24 are perfect crystal, which the lower and the upper lead continue.", "cell_A": [[4.9986, 0.0, 0.0], [0.0, 13.3701, 0.0], [0.0, 0.0, 35.0]], "atoms_A": [["Cu", 0.0, 3.107, 8.56], ["Cu", 3.749, 5.336, 8.56], ["Cu", 2.499, 7.564, 8.56], ["Cu", 1.25, 9.792, 8.56], ["Cu", 0.0, 12.021, 8.56], ["Cu", 3.749, 0.879, 8.56], ["Cu", 2.499, 3.107, 8.56], ["Cu", 1.25, 5.336, 8.56], ["Cu", 0.0, 7.564, 8.56], ["Cu", 3.749, 9.792, 8.56], ["Cu", 2.499, 12.021, 8.56], ["Cu", 1.25, 0.879, 8.56], ["Cu", 3.749, 3.884, 6.5], ["Cu", 2.499, 6.113, 6.5], ["Cu", 1.25, 8.341, 6.5], ["Cu", 0.0, 10.569, 6.5], ["Cu", 3.749, 12.798, 6.5], ["Cu", 2.499, 1.656, 6.5], ["Cu", 1.25, 3.884, 6.5], ["Cu", 0.0, 6.113, 6.5], ["Cu", 3.749, 8.341, 6.5], ["Cu", 2.499, 10.569, 6.5], ["Cu", 1.25, 12.798, 6.5], ["Cu", 0.0, 1.656, 6.5], ["W", 0.625, 2.788, 22.598], ["W", 3.125, 9.473, 22.598], ["W", 0.625, 11.453, 22.598], ["W", 3.125, 4.768, 22.598], ["Si", 0.625, 0.435, 23.507], ["Si", 3.125, 7.121, 23.507], ["W", 3.125, 12.458, 23.606], ["W", 0.625, 5.773, 23.606], ["W", 3.125, 1.783, 23.606], ["W", 0.625, 8.468, 23.606], ["Si", 1.875, 3.778, 24.627], ["Si", 4.374, 10.463, 24.627], ["Si", 4.374, 3.778, 24.627], ["Si", 1.875, 10.463, 24.627], ["W", 0.625, 1.783, 25.647], ["W", 3.125, 8.468, 25.647], ["W", 0.625, 12.458, 25.647], ["W", 3.125, 5.773, 25.647], ["Si", 3.125, 0.435, 25.747], ["Si", 0.625, 7.121, 25.747], ["W", 3.125, 11.453, 26.656], ["W", 0.625, 4.768, 26.656], ["W", 3.125, 2.788, 26.656], ["W", 0.625, 9.473, 26.656], ["Cu", 4.366, 0.479, 14.751], ["Cu", 0.62, 2.607, 14.485], ["Cu", 1.898, 7.075, 14.739], ["Cu", 4.383, 7.167, 14.75], ["Cu", 3.132, 9.294, 14.485], ["Cu", 1.852, 0.39, 14.74], ["Cu", 3.17, 4.951, 14.482], ["Cu", 0.576, 11.634, 14.483], ["Cu", 2.587, 1.616, 12.804], ["Cu", 1.526, 3.877, 12.736], ["Cu", 0.092, 5.94, 12.801], ["Cu", 3.701, 8.132, 12.541], ["Cu", 2.217, 10.56, 12.738], ["Cu", 1.2, 12.759, 12.537], ["Cu", 0.04, 1.447, 12.542], ["Cu", 4.026, 3.662, 12.718], ["Cu", 2.543, 6.073, 12.536], ["Cu", 1.155, 8.3, 12.804], ["Cu", 4.717, 10.347, 12.716], ["Cu", 3.65, 12.624, 12.804], ["Cu", 1.284, 2.351, 10.642], ["Cu", 0.077, 4.562, 10.648], ["Cu", 3.794, 6.756, 10.553], ["Cu", 2.462, 9.037, 10.642], ["Cu", 1.17, 11.231, 10.606], ["Cu", 4.951, 0.071, 10.553], ["Cu", 3.767, 2.328, 10.606], ["Cu", 2.577, 4.546, 10.606], ["Cu", 1.253, 6.815, 10.623], ["Cu", 4.978, 9.013, 10.606], ["Cu", 3.67, 11.247, 10.649], ["Cu", 2.494, 0.129, 10.624], ["W", 3.113, 2.782, 15.776], ["W", 0.642, 9.467, 15.778], ["W", 3.107, 11.463, 15.78], ["W", 0.638, 4.777, 15.78], ["Si", 3.107, 0.438, 16.69], ["Si", 0.643, 7.122, 16.69], ["W", 0.621, 12.491, 16.876], ["W", 3.135, 5.806, 16.875], ["W", 0.619, 1.751, 16.876], ["W", 3.125, 8.436, 16.876], ["Si", 4.376, 3.778, 17.746], ["Si", 1.873, 10.463, 17.754], ["Si", 1.877, 3.778, 17.752], ["Si", 4.373, 10.463, 17.744], ["W", 3.124, 1.784, 18.824], ["W", 0.626, 8.468, 18.824], ["W", 3.121, 12.458, 18.824], ["W", 0.629, 5.773, 18.824], ["Si", 0.623, 0.436, 18.997], ["Si", 3.127, 7.121, 18.997], ["W", 0.623, 11.438, 19.802], ["W", 3.126, 4.753, 19.801], ["W", 0.624, 2.803, 19.802], ["W", 3.126, 9.489, 19.802], ["Si", 3.124, 2.69, 21.216], ["Si", 0.626, 9.375, 21.216], ["Si", 3.124, 11.551, 21.216], ["Si", 0.626, 4.866, 21.216], ["W", 1.878, 0.436, 21.235], ["W", 4.379, 7.121, 21.235], ["W", 4.37, 0.435, 21.235], ["W", 1.872, 7.12, 21.235]]}, "run_times": ["r²SCAN relaxation of a bulk crystal, in our DFT code (1 atoms): 5 s on 8 vCPUs (AMD EPYC).", "r²SCAN relaxation of a bulk crystal, in our DFT code (16 atoms): 33 s on 16 vCPUs (AMD EPYC).", "r²SCAN relaxation of the bulk crystals on their common plane lattice, in our DFT code (16 atoms): 246 s on 16 vCPUs (Intel Xeon).", "search for the stack's forms with the learned potentials PET-MAD-XS and PET-MAD, 4 runs (112 to 113 atoms): 723 to 1,229 s each on 16 vCPUs (AMD EPYC, Intel Xeon).", "r²SCAN relaxation of the stack, in our DFT code, 6 runs (111 to 116 atoms): 338 to 2,162 s each on 16 vCPUs (AMD EPYC, Intel Xeon).", "r²SCAN single point of a strained bulk crystal, in our DFT code (1 atoms): 27 s on 16 vCPUs (AMD EPYC).", "r²SCAN single point, in our DFT code (112 atoms): 117 s on one H100.", "r²SCAN relaxation of one of the parted halves, in our DFT code, 2 runs (56 to 60 atoms): 120 to 218 s each on 16 vCPUs (Intel Xeon 6975P-C).", "r²SCAN single point, in our DFT code, 2 runs (56 to 60 atoms): 1,113 to 1,995 s each on 16 vCPUs (AMD EPYC 9755, Intel Xeon).", "PBEsol relaxation of a bulk crystal, in our DFT code (1 atoms): 5 s on 8 vCPUs (AMD EPYC).", "PBEsol relaxation of a bulk crystal, in our DFT code (16 atoms): 47 s on 16 vCPUs (Intel Xeon 6975P-C).", "PBEsol single point, in our DFT code, 2 runs (56 to 60 atoms): 257 to 531 s each on 16 vCPUs (AMD EPYC 9755, Intel Xeon 6975P-C).", "RPBE relaxation of a bulk crystal, in our DFT code (1 atoms): 5 s on 8 vCPUs (AMD EPYC).", "RPBE relaxation of a bulk crystal, in our DFT code (16 atoms): 50 s on 16 vCPUs (Intel Xeon 6975P-C).", "RPBE single point, in our DFT code, 2 runs (56 to 60 atoms): 408 to 419 s each on 16 vCPUs (Intel Xeon 6975P-C).", "PBEsol single point, in our DFT code (112 atoms): 29 s on one H100.", "RPBE single point, in our DFT code (112 atoms): 30 s on one H100.", "PBEsol single point of a strained bulk crystal, in our DFT code (1 atoms): 40 s on 16 vCPUs (AMD EPYC 9755).", "RPBE single point of a strained bulk crystal, in our DFT code (1 atoms): 32 s on 16 vCPUs (Intel Xeon).", "r²SCAN transmission in our DFT code (268 atoms): 161 s on one H100.", "PBEsol transmission in our DFT code (268 atoms): 111 s on one H100.", "LAK transmission in our DFT code (268 atoms): 166 s on one H100.", "PBEsol+SOC transmission in our DFT code (268 atoms): 647 s on one H100."]}